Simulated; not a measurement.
{"formula": "AcCoSn2", "space_group": "Cmcm", "property": "plasma frequency and Fermi velocity", "method": {"name": "r²SCAN", "program": "The DFT code and BoltzTraP2 26.3.1", "known_error": "In our tests on 28 metals, its plasma frequencies missed the measured ones by 13% in the median and were mostly too high, most of all in the magnets Fe and FeSn, at 1.7 and 2.6 times the measured."}, "notes": ["BoltzTraP2 interpolated the bands from 2042 irreducible k-points. The sums over the Fermi surface are at 300 K, without spin–orbit coupling, averaged over magnetic domains. The plasma frequency is Drude's, unscreened. All electrons are taken to have one mean free path λ, which isn't calculated. Correlations that make electrons heavier are left out.", "These are the figures of the magnetic order that is given, and can change much with that order.", "The remaining notes are on the crystal's structure and ground state.", "r²SCAN puts the magnetic metals Cr, Fe and Co too low in energy beside many of their compounds, so one that has been made can seem unstable, most of all where that element is among its competing phases."], "caution": "The crystal's structure or ground state is in some doubt; see the notes after the results.", "structure": {"cell": {"a": 4.659, "b": 18.937, "c": 4.606}, "sites": [["Ac", "4c", 0, 0.111, 0.25], ["Co", "4c", 0, 0.3199, 0.25], ["Sn", "4c", 0, 0.4542, 0.25], ["Sn", "4c", 0, 0.75, 0.25]], "relaxed_in": "r²SCAN", "starting_structure": "a calculated one, made by putting other elements into a structure from the Materials Project or the Crystallography Open Database and relaxing it with the learned potential PET-OMat"}, "values": {"plasma_frequency_eV": 1.64, "rms_fermi_velocity_1e5_m_per_s": 2.88, "resistivity_times_mean_free_path_1e-16_ohm_m2": 62.2, "lowest_plasma_frequency_eV": 1.08, "highest_plasma_frequency_eV": 2.14, "resistivity_times_mean_free_path_along_best_axis_1e-16_ohm_m2": 39.6, "resistivity_times_mean_free_path_along_worst_axis_1e-16_ohm_m2": 115}, "ground_state": {"method": "r²SCAN", "program": "dft", "energy_above_hull_meV_per_atom": 8, "magnetic_order": "antiferromagnetic"}, "notes_on_the_results": {"notes": ["The plasma frequency is 2.14 eV along c, 1.52 along a and 1.08 along b, with a root mean square of 1.64. On their own k-mesh, these sums have 0.32 states per eV and atom at the Fermi level.", "The resistivity times λ is 39.6 × 10⁻¹⁶ Ω m² along c, 70.2 along a and 115 along b, with a harmonic mean of 62.2.", "The remaining notes are on the crystal's structure and ground state.", "Only some starts reach its moments, and DFT often gives such a metal moments that the real one lacks, so this one's may not be real.", "In its magnetic order, a distortion strains the crystal by up to 0.2% and shifts atoms by up to 0.01 Å, which is averaged out in the structure that is given."]}, "run_times": {"this_property": ["r²SCAN single point with band energies, 11 runs (16 atoms, 240 k-points, spin-polarised): from 3.1 min (bands at 320 k-points) to 12 min (bands at 379 k-points) on 16 vCPUs, summing to 96 min.", "BoltzTraP2, band interpolation and Boltzmann transport, 4 runs (16 atoms): from 5 s (12 bands, 99 irreducible k-points) to 23 s (14 bands, 2,042 irreducible k-points) on 4 vCPUs (AMD EPYC), summing to 38 s.", "Together these used 26 vCPU-hours."]}}